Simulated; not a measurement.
{"material": "amorphous Ga₂₇Te₅₉Se₁₄", "family": "selector and phase-change alloys", "design": {"base": "Te", "second": "Ga", "second_percent": 27, "third": "Se", "third_percent": 14, "fourth": null, "fourth_percent": 0}, "nominal_atomic_percent": {"Ga": 27.0, "Se": 14.0, "Te": 59.0}, "method": "One cell of this glass, which learned potentials quenched from the melt and DFT then relaxed. One cell's values scatter about the glass's. The melts were cooled under a load, which was chosen to bring six trial glasses near their measured densities. So fast a quench leaves more disorder than a real glass has, and the composition may really crystallise or unmix. VASP then calculated the cells in r²SCAN+rVV10 at one k-point, without spin. A cell counts as relaxed if no force is over 0.15 eV/Å. A learned potential proposes how the ions follow a strain or a field, and directions in which it slides are pinned. That can leave one cell's modulus a fifth too high. The moduli are Voigt's averages, an upper bound. Neighbours are counted within 0.4 Å of the sum of their covalent radii but not across four-membered rings, and their means are over the atoms. The mean bond length averages each kind of bond's median. The formation energy is from the elements' crystals and molecules, whose runs had their own cutoff and k-meshes, with no correction. The electrons' responses are plain r²SCAN's. The spectrum is of independent electrons on a finer mesh, with the empty bands raised by HSE06's shift. Tauc's line is fitted where α is 100,000 to 400,000 per cm. The index is at 1550 nm, from that spectrum alone. The index leaves out the defects' absorption, below the Tauc gap or under 0.25 eV in r²SCAN. A nearly gapless cell's index can be a fifth from the others'.", "check_against_measurements": {"summary": "Against measurements on chalcogenide films and glasses, this method's mean error, and its root-mean-square error in a change, were: density 3% low and 4% (32 cases, and 1 with no value); Young's modulus 14% low and 20% (32 cases); index 7% high and 11% (18 cases); dielectric constant κ 4% high and 24% (8 cases, and 2 with no value); Tauc gap 22% low and 29% (27 cases). Over amorphous materials of all sorts, they were 1% high and 2% for 50 bond lengths, and 1% high and 13% for 53 coordination numbers. Between like materials the Tauc gap did no better than predicting no change. There were too few cases to judge dielectric constant κ. No formation energy or thermal conductivity was compared.", "properties": {"density": {"bar": "met", "least_change_taken_as_resolved": "10%"}, "Young's modulus": {"bar": "missed, with an error in a change of 20%, against a bar of 13% and 44% for predicting no change", "least_change_taken_as_resolved": "22%"}, "refractive index": {"bar": "missed, with an error in a change of 11%, against a bar of 3.5% and 22% for predicting no change", "least_change_taken_as_resolved": "13%"}, "mean bond length": {"bar": "missed, with an error in a change of 2.7% among films, against a bar of 2% and 22% for predicting no change", "least_change_taken_as_resolved": "4%"}, "mean coordination number": {"bar": "missed, with an error in a change of 13% (15% among films), against a bar of 10% and 69% for predicting no change", "least_change_taken_as_resolved": "17%"}}, "failed": {"Tauc gap, between like materials": "an error in a change of 29%, against a bar of 9% and 24% for predicting no change"}}, "atoms_in_the_cell": {"Ga": 28, "Se": 14, "Te": 60}, "density_g_per_cm3": 5.297, "youngs_modulus_gpa": 24.641, "mean_coordination": 2.843, "mean_bond_length_angstrom": 2.63, "formation_energy_ev_per_atom": -0.225, "refractive_index": 3.531, "tauc_gap_ev": 0.853, "bulk_modulus_gpa": 18.869, "shear_modulus_gpa": 9.608, "hse06_gap_between_levels_at_gamma_ev": 0.323, "failures": ["It gave no response to a field. Its gap in r²SCAN is under 0.25 eV, which is too narrow for a finite field."], "structure_from_the_learned_potential": {"cubic_cell_side_angstrom": 14.996, "positions_angstrom": {"Ga": [[6.803, 0.475, 6.818], [4.348, 13.953, 11.516], [7.804, 5.974, 12.249], [1.193, 3.374, 7.589], [13.255, 12.846, 5.174], [13.199, 7.88, 0.591], [11.097, 0.332, 3.805], [1.338, 13.102, 3.271], [3.307, 13.781, 0.549], [0.815, 10.864, 5.469], [4.275, 5.509, 14.207], [2.791, 10.431, 13.406], [3.774, 4.955, 2.213], [7.835, 7.239, 8.851], [12.275, 6.878, 4.857], [9.699, 14.842, 0.733], [12.208, 5.336, 1.999], [9.277, 7.097, 0.29], [0.511, 4.205, 14.779], [6.666, 12.63, 0.054], [13.188, 1.459, 0.093], [5.245, 9.242, 7.107], [10.234, 12.112, 13.212], [1.383, 9.76, 9.676], [12.022, 0.44, 11.351], [4.583, 7.858, 11.049], [0.552, 6.87, 6.971], [1.025, 7.168, 12.382]], "Se": [[2.19, 5.456, 7.988], [8.155, 7.995, 13.374], [5.519, 14.579, 0.888], [12.382, 1.772, 5.15], [13.759, 5.505, 6.12], [9.099, 12.548, 0.471], [11.6, 6.201, 14.776], [3.431, 8.613, 8.989], [3.197, 6.056, 12.031], [13.739, 7.099, 2.833], [4.439, 6.939, 1.077], [6.252, 6.157, 10.387], [0.96, 9.566, 12.065], [14.447, 11.535, 3.461]], "Te": [[8.13, 7.976, 3.916], [13.96, 3.337, 1.765], [0.267, 0.879, 13.629], [6.102, 10.133, 0.627], [6.739, 13.864, 12.707], [2.511, 1.217, 8.284], [10.965, 9.617, 13.366], [9.02, 1.804, 6.562], [2.989, 3.359, 0.198], [14.423, 0.119, 5.551], [5.235, 6.99, 5.782], [6.635, 4.21, 13.853], [4.963, 11.182, 5.266], [9.857, 8.987, 1.982], [5.191, 9.898, 12.589], [6.061, 2.273, 10.396], [4.253, 12.922, 9.14], [4.951, 2.336, 7.624], [10.677, 12.929, 4.821], [14.871, 3.347, 12.37], [0.61, 6.822, 14.92], [6.916, 14.387, 4.357], [1.852, 5.469, 3.845], [3.981, 1.69, 4.422], [3.28, 11.663, 2.16], [8.654, 1.109, 2.924], [11.683, 2.466, 13.156], [10.331, 7.171, 9.539], [14.269, 8.255, 8.912], [10.804, 11.471, 8.946], [7.556, 5.801, 6.708], [7.099, 9.734, 8.828], [10.137, 5.127, 11.393], [10.191, 14.086, 7.668], [13.182, 10.338, 14.905], [13.663, 3.067, 8.311], [8.572, 12.364, 11.182], [3.854, 1.529, 11.749], [2.084, 13.176, 5.775], [6.875, 13.39, 8.349], [1.37, 0.136, 1.681], [9.574, 3.051, 9.092], [9.532, 0.399, 10.279], [12.505, 13.252, 12.656], [12.214, 14.472, 1.466], [13.887, 0.568, 9.51], [2.441, 13.037, 13.123], [8.104, 4.88, 1.17], [5.67, 3.655, 3.455], [1.426, 2.928, 4.749], [10.414, 5.198, 3.89], [0.674, 12.2, 9.161], [7.07, 10.563, 3.469], [9.156, 1.367, 13.731], [11.933, 9.443, 5.199], [13.85, 11.08, 7.234], [9.711, 9.757, 7.024], [1.892, 8.537, 5.379], [14.125, 6.279, 10.874], [1.791, 9.856, 0.765]]}}, "structure_relaxed_by_dft": {"cubic_cell_side_angstrom": 14.976, "positions_angstrom": {"Ga": [[6.818, 0.69, 6.818], [4.374, 13.976, 11.487], [7.913, 6.259, 12.356], [1.218, 3.264, 7.527], [13.205, 12.776, 5.157], [13.177, 7.72, 0.586], [11.109, 0.307, 3.782], [1.339, 13.103, 3.264], [3.363, 13.74, 0.561], [0.768, 10.796, 5.411], [4.271, 5.563, 14.197], [2.781, 10.452, 13.341], [3.753, 4.908, 2.204], [7.738, 7.221, 8.754], [12.251, 6.815, 4.894], [9.764, 14.696, 0.679], [12.233, 5.232, 2.059], [9.341, 7.19, 0.529], [0.526, 4.218, 14.685], [6.696, 12.571, 0.032], [13.218, 1.425, 14.935], [5.061, 9.19, 7.057], [10.204, 12.043, 13.041], [1.378, 9.752, 9.626], [11.866, 0.43, 11.345], [4.558, 7.873, 11.028], [0.522, 6.798, 6.972], [1.026, 7.2, 12.391]], "Se": [[2.114, 5.382, 8.053], [8.331, 8.294, 13.574], [5.579, 14.472, 1.004], [12.431, 1.724, 5.161], [13.711, 5.423, 6.152], [9.158, 12.384, 0.35], [11.528, 6.104, 14.826], [3.394, 8.522, 8.953], [3.185, 6.074, 12.01], [13.723, 7.055, 2.861], [4.347, 6.966, 1.117], [6.32, 6.267, 10.508], [0.947, 9.59, 12.019], [14.408, 11.55, 3.385]], "Te": [[8.006, 7.923, 4.142], [14.016, 3.26, 1.691], [0.18, 0.868, 13.238], [6.076, 10.095, 0.703], [6.741, 13.822, 12.689], [2.561, 1.146, 8.301], [11.144, 9.52, 12.933], [9.085, 1.961, 6.586], [3.005, 3.368, 0.124], [14.386, 0.06, 5.651], [5.194, 7.015, 5.608], [6.711, 4.418, 13.858], [4.874, 11.133, 5.203], [9.956, 8.962, 2.319], [5.179, 9.882, 12.566], [6.001, 2.412, 10.469], [4.334, 12.873, 9.14], [4.916, 2.429, 7.71], [10.633, 12.908, 4.828], [14.854, 3.469, 12.241], [0.64, 6.825, 14.933], [7.025, 14.375, 4.472], [1.788, 5.328, 3.842], [4.13, 1.656, 4.431], [3.223, 11.535, 2.103], [8.679, 1.018, 2.852], [11.604, 2.497, 13.087], [10.256, 7.295, 9.384], [14.22, 8.264, 8.888], [10.802, 11.496, 8.921], [7.273, 5.586, 6.753], [7.027, 9.719, 8.655], [10.17, 5.366, 11.402], [10.286, 14.123, 7.691], [12.814, 10.213, 0.032], [13.691, 3.032, 8.489], [8.493, 12.327, 11.06], [3.873, 1.534, 11.879], [2.131, 13.065, 5.751], [6.867, 13.368, 8.04], [1.413, 0.123, 1.651], [9.572, 3.118, 9.143], [9.425, 0.408, 10.263], [12.474, 13.208, 12.592], [12.268, 14.449, 1.439], [13.801, 0.5, 9.521], [2.466, 13.045, 13.101], [8.093, 4.998, 1.273], [5.738, 3.638, 3.372], [1.508, 2.785, 4.777], [10.444, 5.087, 3.934], [0.823, 12.208, 9.088], [7.078, 10.52, 3.49], [9.13, 1.427, 13.816], [11.982, 9.403, 5.26], [13.824, 11.037, 7.205], [9.638, 9.826, 6.978], [1.858, 8.472, 5.355], [14.008, 6.39, 10.977], [1.563, 9.97, 0.657]]}}, "run_times": ["melt and quench on a learned NEP in LAMMPS, and an anneal on PET-MAD-S 1.6, 6 runs (98 to 102 atoms): 971 to 1,168 s each on 4 vCPUs (AMD EPYC).", "r²SCAN+rVV10 relaxation in VASP, 6 runs (98 to 102 atoms): 733 to 1,400 s each on 16 vCPUs (AMD EPYC, Intel Xeon).", "r²SCAN response to a field in VASP, 2 runs (98 to 102 atoms): 4,191 to 6,660 s each on 16 vCPUs (AMD EPYC).", "r²SCAN+rVV10 force constants in VASP, 2 runs (98 to 102 atoms): 521 to 716 s each on 16 vCPUs (AMD EPYC, Intel Xeon).", "r²SCAN+rVV10 elastic constants in VASP, 6 runs (98 to 102 atoms): 864 to 1,448 s each on 16 vCPUs (AMD EPYC).", "HSE06 levels in VASP, 4 runs (98 to 102 atoms): 185 to 318 s each on 16 vCPUs (AMD EPYC, Intel Xeon).", "r²SCAN optical spectrum in VASP, 4 runs (98 to 102 atoms): 451 to 856 s each on 16 vCPUs (AMD EPYC, Intel Xeon).", "r²SCAN response to a field in VASP, with no result, 2 runs: 80 to 121 s each on 16 vCPUs (AMD EPYC, Intel Xeon)."]}